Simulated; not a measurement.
{"formula": "Pb2(HF2)F3", "space_group": "Cmcm", "property": "refractive index and optical absorption", "method": {"name": "r²SCAN+rVV10 by independent particles, moved to HSE06's gap, without excitons, local fields, phonons or spin–orbit coupling", "program": "dft", "known_error": "In our tests on 54 crystals with direct gaps over 1.2 eV, it missed the refractive index measured below the gap by 3% on average, while Abbe numbers were about a quarter too high, and absorption near the edge was often only half the measured."}, "notes": ["Local fields would lower the index and the absorption most for light polarised perpendicular to its layers. In our tests on four layered semiconductors, that index less the one within the layers was 0.2 to 0.6 too high, so a large birefringence may be half the real one, and a small one many times too small or of the wrong sign. If p, d or f levels of Pb form a band edge, spin–orbit coupling mixes them, which can brighten a weak or forbidden transition, though not one that parity forbids.", "The onsets share the error of HSE06's gap. In our tests on ten halides of Tl or Pb, HSE06 without spin–orbit coupling missed the measured gap by 0.3 eV on average, either way.", "In our tests on five halides of Tl or Pb, HSE06's gap with the coupling was 0.4 to 1.0 eV narrower than the measured one.", "The remaining notes are on the crystal's structure and ground state.", "Without spin–orbit coupling, the gap in r²SCAN+rVV10 of a halide of Tl or Pb is typically about 10% too narrow.", "With spin–orbit coupling a gap in r²SCAN+rVV10 is usually too narrow, so it needn't be nearer the real one than the gap without."], "caution": "Some of these results are doubtful; see the notes after them.", "values": {"refractive_index_at_long_wavelengths": 1.55, "electronic_permittivity": 2.41, "refractive_index_at_589_nm": 1.58, "refractive_index_at_589_nm_by_polarisation": {"along a": 1.58, "along b": 1.56, "along c": 1.59}, "birefringence_at_long_wavelengths": 0.023, "birefringence_at_589_nm": 0.027, "abbe_number": 34, "onset_of_direct_absorption_at_1_per_μm_eV": 5.93, "onset_above_band_gap_eV": 0.71, "onset_of_direct_absorption_at_10_per_μm_eV": 6.19, "direct_absorption_at_589_nm_per_μm": 0, "efficiency_of_an_ideal_solar_cell_0.5_μm_thick_by_direct_absorption_percent": 0.0}, "structure": {"cell": {"a": 4.581, "b": 15.199, "c": 9.929}, "sites": [["Pb", "8f", 0, 0.1462, 0.0282], ["H", "4c", 0, 0.9973, 0.25], ["F", "4c", 0, 0.1809, 0.25], ["F", "8f", 0, 0.0025, 0.6362], ["F", "8f", 0, 0.3041, 0.5262]], "relaxed_in": "r²SCAN+rVV10", "starting_structure": "a calculated one from the Alexandria database"}, "ground_state": {"method": "r²SCAN+rVV10", "program": "dft", "energy_above_hull_meV_per_atom": 134, "magnetic_order": "none"}, "notes_on_the_results": {"notes": ["Every transition is moved up by 0.88 eV, which makes the least direct gap 5.47 eV, as in HSE06. The band gap in HSE06 is 5.22 eV, and without phonons nothing is absorbed between the two.", "The transition across r²SCAN+rVV10's least direct gap, at Γ, is forbidden or nearly so: its Kane energy 2|p|²/m is under 0.01 eV. The first transition at that point whose mean Kane energy is 1 eV or more lies 1.36 eV higher.", "Direct absorption that is under 1 per μm, but can still matter in a thick piece, begins at the least direct gap of 5.47 eV.", "The polarisations' onsets lie close together: their spread, from where one reaches 1 per μm to where all do, is 0.03 eV.", "Up to 12 eV, the mean ε₂, smoothed by 0.1 eV, has peaks of 3.6 at 6.7 eV, 3.0 at 8.7 eV and 1.1 at 11.5 eV.", "Spin–orbit coupling, which is left out, narrows the least direct gap by 0.50 eV, and may move the onsets by as much."]}, "run_times": {"this_property": ["HSE06 single point with band energies (16 atoms, 20 k-points, bands at 4 k-points): 20 s on 16 vCPUs (Intel Xeon).", "r²SCAN+rVV10 single point with independent-particle optics (16 atoms, 48 k-points, 130 bands, k·p interpolation between the k-points): 81 s on 4 vCPUs (Intel Xeon).", "r²SCAN+rVV10 single point with independent-particle optics (16 atoms, 48 k-points, 1 k-point for the optics, 38 empty bands): 43 s on 4 vCPUs (Intel Xeon).", "Together these used 14 vCPU-minutes."]}}